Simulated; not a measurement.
{"formula": "SrEu(CN2)Br2", "space_group": "Cm", "property": "band gap", "method": {"name": "HSE06, without phonons or spin–orbit coupling", "program": "our DFT code", "known_error": "In our tests on three rock-salt chalcogenides of divalent europium, HSE06's gap was 1 to 1.5 eV narrower than the measured one, and we have no test on its other compounds."}, "notes": ["The least direct gap is taken within one spin.", "With divalent europium this gap depends on the code: VASP's is usually about 0.3 eV narrower than our DFT code's.", "HSE06 with spin–orbit coupling isn't set up here for magnets.", "Coordinates of k are in the reciprocal axes of the conventional cell.", "The remaining notes are on the crystal's structure and ground state.", "r²SCAN can make the volume of a compound of divalent Eu 5% too small.", "r²SCAN puts europium's filled 4f states too high, so the real gap may be much wider than r²SCAN's.", "r²SCAN can choose the wrong magnetic order, or give one to a crystal that really has none."], "caution": "The crystal's structure or ground state is in some doubt; see the notes after the results.", "values": {"band_gap_eV": 3.18, "gap_type": "indirect", "valence_top_at": "zone-boundary point k = (1, 0, 0)", "conduction_bottom_at": "Γ", "least_direct_gap_eV": 3.27, "least_direct_gap_at": "Γ", "band_gap_with_spin_orbit_eV": null}, "structure": {"cell": {"a": 9.924, "b": 4.312, "c": 7.496, "beta": 97.33}, "sites": [["Sr", "2a", 0, 0, 0], ["Eu", "2a", 0.3622, 0, 0.5709], ["C", "2a", 0.6807, 0, 0.7833], ["N", "2a", 0.5664, 0, 0.8305], ["N", "2a", 0.7951, 0, 0.7359], ["Br", "2a", 0.0528, 0, 0.4387], ["Br", "2a", 0.3104, 0, 0.1374]], "relaxed_in": "r²SCAN", "starting_structure": "a calculated one from the Open Quantum Materials Database"}, "ground_state": {"method": "r²SCAN", "program": "our DFT code", "energy_above_hull_meV_per_atom": 1, "band_gap_eV": 1.28, "magnetic_order": "ferromagnetic", "kind_of_order_is_decided_in_this_method": false}, "notes_on_the_results": {"notes": ["Both edges belong to the majority spin.", "The remaining notes are on the crystal's structure and ground state.", "The magnetic order is undecided, since the lowest states are too close to rank with confidence.", "The gap depends on the order: in r²SCAN and on the same k-points, another state, with opposed spins and no net moment, has a gap that is 0.09 eV wider."]}, "run_times": {"this_property": ["Our DFT code, HSE06 single point with band energies (7 atoms, 50 k-points, bands at 6 k-points, spin-polarised): 37 s on 16 vCPUs (Intel Xeon)."]}}